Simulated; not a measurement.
{"formula": "Bi3InO6", "space_group": "R-3", "property": "point defect", "of": {"defect": "interstitial In"}, "method": {"name": "HSE06 supercell at one k-point, with the atoms held where r²SCAN left them after a search in PBEsol, and corrected for its size", "program": "VASP 6.6.1, with our DFT code for the band gap and the permittivities, and pydefect 0.10.1 for the correction", "known_error": "This sort of defect wasn't checked systematically, but donors' levels deeper than 0.1 eV were 0.3 eV from measured ones on average, and anion vacancies' 0.5 eV."}, "notes": ["Charges from +3 to +1 were calculated, in a supercell of 60 atoms whose images lie 10.3 Å apart. There, at one mean-value k-point, away from Γ, VASP relaxed eight defect structures with PBEsol, and then, with r²SCAN, the best at each charge that the defect held. A relaxation stops, often at its first step in the second functional, once it is predicted to gain under 4 meV more in the first or 8 meV in the second, and that gain is counted. One that runs out of steps may have up to 50 meV left. The size correction (after Kumagai and Oba) uses a static permittivity of 15 to 28 by axis.", "Only its likeliest places were calculated, so a lower one may have been missed. Only the nearest neighbours are listed, so longer bonds may be left out.", "In such a compound of Bi, HSE06's gap may be too wide as well as too narrow, and the levels' depths err with it.", "The remaining notes are on the crystal's structure and ground state.", "With spin–orbit coupling a gap in r²SCAN is usually too narrow, so it needn't be nearer the real one than the gap without."], "caution": "Some of these results are doubtful; see the notes after them.", "structure": {"cell": {"a": 10.327, "c": 10.749}, "sites": [["Bi", "18f", 0.05, 0.2571, 0.2031], ["In", "3a", 0, 0, 0], ["In", "3b", 0, 0, 0.5], ["O", "18f", 0.0202, 0.1725, 0.8715], ["O", "18f", 0.0562, 0.2017, 0.3936]], "relaxed_in": "r²SCAN", "starting_structure": "a calculated one from the Alexandria database"}, "values": {"host_band_gap_eV": 3.38, "stable_charges": null, "transition_levels": [{"charges": "+3/+1", "above_valence_band_eV": 1.98, "below_conduction_band_eV": 1.4}, {"charges": "+1/0", "above_valence_band_eV": null, "below_conduction_band_eV": null}]}, "ground_state": {"method": "r²SCAN", "program": "our DFT code", "energy_above_hull_meV_per_atom": 59, "magnetic_order": "none"}, "notes_on_the_results": {"notes": ["VASP then ran HSE06 on three of the defect's structures and on the perfect cell, with the atoms held. Those are the states that were stable in r²SCAN or might become so, and the hybrid hasn't tested any other charge. The valence-band top is the perfect cell's highest level, moved by r²SCAN's step from its k-point to the true top, and the gap of 3.4 eV is HSE06's by our DFT code. These values leave out spin–orbit coupling, which narrows the ground state's gap by 0.23 eV.", "The study in r²SCAN has these doubts. No charge more negative than +1 was calculated. The defect may rearrange again to take more carriers, so which of those are stable isn't known. The hybrid ran only on its structures, so a level beside a charge of 0 isn't settled here either.", "As the Fermi level rises through the gap, the defect's charge seems to go from +3 to +1, then 0. (+3/+1) lies 1.98 eV above the valence-band top and 1.40 eV below the conduction-band bottom. It takes more than one electron at once (negative U), and there the charge +2 lies 0.41 eV higher. (+1/0) isn't settled: at a charge of 0, its electron might trap itself in so polar a crystal, and no distortion that would trap it was calculated. It isn't known whether the defect can turn negative.", "Counting from the valence-band top, the study from r²SCAN's energies, in the same gap, has (+3/+1) at 1.98 eV; (+1/0) not settled. Not all of that study's levels are settled.", "At a charge of +3, it has 6 O at 2.15 to 2.26 Å. At a charge of +1, it has 5 O at 2.21 to 2.32 Å, and one Bi atom has moved 1.4 Å away from it.", "The remaining notes are on the crystal's structure and ground state.", "Without spin–orbit coupling, a wide gap in r²SCAN of an oxide of Bi is typically within about 10% of the measured edge of absorption."]}, "run_times": {"this_property": ["Our DFT code, r²SCAN single point (20 atoms, 54 k-points): 14 s on 4 vCPUs (Intel Xeon Platinum 8488C).", "Our DFT code, HSE06 single point with band energies (20 atoms, 54 k-points, bands at 3 k-points): 2.9 min on 16 vCPUs (AMD EPYC).", "Our DFT code, r²SCAN single point with band energies (20 atoms, 81 k-points, bands at 4 k-points): 11 s on 4 vCPUs (Intel Xeon 6975P-C).", "Our DFT code, r²SCAN DFPT Γ-point phonons, permittivity and Born charges with their ground state (20 atoms, 54 k-points, further k-points of its own for the field's response): 74 s on 16 vCPUs (AMD EPYC).", "pydefect, finite-size charge corrections, 14 runs: 2 to 3 s each on 4 vCPUs, summing to 31 s.", "Its runs, timed or not, include those on the perfect crystal, and the semilocal search for the defect's structures."]}}